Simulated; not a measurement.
{"formula": "Sn2P2Se6", "space_group": "P2_1/c", "property": "relaxed structure and ground state", "method": {"name": "rVV10", "program": "VASP 6.6.1", "in_general": "The crystal is relaxed with density functional theory in VASP, a plane-wave PAW code, using rVV10, a nonlocal van der Waals functional, with spin. DFT starts from a learned potential's guess (PET-MAD or PET-OMat) where that lies near the starting structure, and from the starting structure too where the guess goes far. A few collinear magnetic orders are tried wherever a moment survives, and the relaxation keeps the starting symmetry unless such an order lowers it. All this is at 0 K, for perfectly ordered crystals, without zero-point energy, spin–orbit coupling or a Hubbard U. VASP gives the energies, forces and stresses, and our own optimiser moves the atoms and the cell, with the stress corrected for the finite cutoff."}, "notes": ["Its formula, as written here, counts as 2 formula units."], "values": {"volume_Å3_per_atom": 26.66, "density_g_per_cm3": 4.82, "formation_energy_eV_per_atom": -0.243, "band_gap_eV": 1.13, "least_direct_gap_eV": 1.23, "magnetic_order": "none"}, "structure": {"cell": {"a": 7.044, "b": 7.664, "c": 11.994, "beta": 124.57}, "sites": [["Sn", "4e", 0.2445, 0.1178, 0.2803], ["P", "4e", 0.1225, 0.6097, 0.0659], ["Se", "4e", 0.1062, 0.1836, 0.9412], ["Se", "4e", 0.2842, 0.7073, 0.9592], ["Se", "4e", 0.3836, 0.0021, 0.77]], "relaxed_in": "rVV10", "starting_structure": "a measured one from the Crystallography Open Database", "before_relaxation": {"space_group": "P2_1/c", "cell": {"a": 6.81, "b": 7.679, "c": 11.706, "beta": 124.47}, "sites": [["Sn", "4e", 0.2158, 0.1251, 0.254], ["P", "4e", 0.1249, 0.6062, 0.0649], ["Se", "4e", 0.1083, 0.1916, 0.944], ["Se", "4e", 0.2862, 0.6979, 0.9585], ["Se", "4e", 0.3787, 0.0075, 0.7693]]}}, "measured": ["Measured at an unlisted temperature: a = 6.810 Å, b = 7.679 Å, c = 11.706 Å and β = 124.47° (Soviet Physics, Crystallography 33, 761, 1988; COD 1540830). The relaxed volume is 5.7% larger. In the measured cell, the relaxed fractional coordinates put every atom within 0.27 Å of its measured place."], "notes_on_the_results": {"notes": ["Relaxed Sn₂P₂Se₆ (its formula unit is taken as SnPSe₃): space group P2_1/c, 20 atoms in the primitive cell, 26.66 Å³ per atom, 4.82 g/cm³", "Neighbours: Sn has 7 Se at 3.02 to 3.43 Å [1 more Se at 3.64 Å]. P has 3 Se (1 at 2.23, 1 at 2.24 and 1 at 2.27 Å) and 1 P at 2.28 Å. Se1 has 1 P at 2.23 Å and 2 Sn at 3.02 and 3.32 Å. Se2 has 1 P at 2.27 Å and 3 Sn (1 at 3.08, 1 at 3.20 and 1 at 3.43 Å). Se3 has 1 P at 2.24 Å and 2 Sn at 3.10 and 3.14 Å. The shortest Sn–P distance is 3.74 Å.", "DFT ends in this structure both from the starting structure and from a learned potential's guess.", "Formation energy: −0.243 eV per atom, from grey Sn (space group Fd-3m), black P (space group Cmce; measured enthalpies usually start from red P or else from white P, which lies higher) and trigonal Se (space group P3_121).", "Magnetism: no moments survive from a start with parallel spins.", "Band gap (rVV10): 1.13 eV, indirect, from a point near k = (0, 0.33, 0) to a point near k = (0.39, 0.04, −0.69). The least direct gap is 1.23 eV, at a point near k = (0.43, 0, −0.68). Here k is in the reciprocal axes of the conventional cell."]}, "run_times": {"this_calculation": ["VASP, rVV10 single point, 2 runs (20 atoms, 12 k-points, spin-polarised, light settings): 63 to 78 s each on 32 vCPUs (AMD EPYC).", "The learned potential PET-OMat, finite-difference Hessian to precondition DFT's relaxation, 3 runs (20 atoms): 10 to 11 s each on 4 vCPUs (AMD EPYC), summing to 32 s.", "VASP, rVV10 relaxation, 3 runs (20 atoms): from 4.6 min (8 k-points, 7 steps) to 13 min (12 k-points, 14 steps) on 32 vCPUs (AMD EPYC), summing to 25 min.", "VASP, rVV10 single point with band energies (20 atoms, 24 k-points, bands at 165 k-points): 10 min on 32 vCPUs (AMD EPYC).", "Together these used 20 vCPU-hours."]}}